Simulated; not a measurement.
{"formula": "CsC8", "space_group": "P6/mmm", "property": "plasma frequency and Fermi velocity", "method": {"name": "r²SCAN", "program": "The DFT code and BoltzTraP2 26.3.1", "known_error": "In our tests on 28 metals, its plasma frequencies missed the measured ones by 13% in the median and were mostly too high, most of all in the magnets Fe and FeSn, at 1.7 and 2.6 times the measured."}, "notes": ["BoltzTraP2 interpolated the bands from 320 irreducible k-points. The sums over the Fermi surface are at 300 K, without spin–orbit coupling. The plasma frequency is Drude's, unscreened. All electrons are taken to have one mean free path λ, which isn't calculated. Correlations that make electrons heavier are left out."], "values": {"plasma_frequency_eV": 3.91, "rms_fermi_velocity_1e5_m_per_s": 6.15, "resistivity_times_mean_free_path_1e-16_ohm_m2": 22.1, "lowest_plasma_frequency_eV": 0.95, "highest_plasma_frequency_eV": 4.74, "resistivity_times_mean_free_path_along_best_axis_1e-16_ohm_m2": 15.4, "resistivity_times_mean_free_path_along_worst_axis_1e-16_ohm_m2": 174}, "measured": ["Measured on CsC8 (phase not stated): plasma energy 2 eV (single crystal, along c, approximate, effective Drude value, E parallel to c, polarized optical reflectance)."], "structure": {"cell": {"a": 4.95, "c": 6.047}, "sites": [["Cs", "1a", 0, 0, 0], ["C", "2d", "1/3", "2/3", 0.5], ["C", "6m", 0.1665, 0.333, 0.5]], "relaxed_in": "r²SCAN", "starting_structure": "a calculated one from the Materials Project"}, "ground_state": {"method": "r²SCAN", "program": "dft", "energy_above_hull_meV_per_atom": 0, "magnetic_order": "none"}, "notes_on_the_results": {"notes": ["The plasma frequency is 4.74 eV in the ab plane and 0.95 along c, with a root mean square of 3.91.", "The resistivity times λ is 15.4 × 10⁻¹⁶ Ω m² in the ab plane and 174 along c, with a harmonic mean of 22.1."]}, "run_times": {"this_property": ["r²SCAN single point with band energies, 2 runs (9 atoms, 448 k-points): 8 s (bands at 70 k-points) and 11 s (bands at 126 k-points) on 4 vCPUs (AMD EPYC).", "r²SCAN single point with band energies, 3 runs (9 atoms, 448 k-points, bands at 320 k-points): 6 to 9 s each on 16 vCPUs (AMD EPYC), summing to 22 s.", "BoltzTraP2, band interpolation and Boltzmann transport, 3 runs (9 atoms, 4 bands): from 6 s (70 irreducible k-points) to 6 s (320 irreducible k-points) on 4 vCPUs (Intel Xeon), summing to 18 s.", "Together these used 8.3 vCPU-minutes."]}}